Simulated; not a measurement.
{"formula": "Nb2PtSe4S2", "space_group": "C2/m", "property": "Bader charges", "method": {"name": "r²SCAN+rVV10, with Bader's analysis of the density", "program": "our DFT code", "known_error": "In our tests on over 100 crystals, our DFT code's and VASP's mean charges of an element differed by 0.01 e in the median, and by about 0.3 e at most, in perchlorates, where our DFT code's match a calculation with all the electrons."}, "notes": ["Sites are numbered by element in the order of the structure's list, and are given only where an element's atoms differ by 0.05 e or more.", "A Bader charge is not an oxidation state: in a salt it's usually smaller, and in an alloy it also counts how the atoms share the space.", "Our own script averages the atoms' charges, and gives any maximum of the density on a bond between two like atoms of a non-metal or metalloid to those atoms.", "Electrons between the atoms, as in an electride, count as an atom's unless the density has a maximum there.", "The values leave out spin–orbit coupling."], "values": {"mean_charges_e": {"Pt": 0.05, "Nb": 1.74, "Se": -0.55, "S": -0.67}, "charges_of_unlike_sites_e": {"Se1": -0.46, "Se2": -0.64}, "mean_basin_volumes_Å3": {"Pt": 19.8, "Nb": 12.5, "Se": 25.2, "S": 22.5}}, "structure": {"cell": {"a": 12.395, "b": 3.343, "c": 10.158, "beta": 115.15}, "sites": [["Pt", "2a", 0, 0, 0], ["Nb", "4i", 0.325, 0, 0.7161], ["Se", "4i", 0.0005, 0, 0.2422], ["Se", "4i", 0.3394, 0, 0.4541], ["S", "4i", 0.2068, 0, 0.1236]], "relaxed_in": "r²SCAN+rVV10", "starting_structure": "a calculated one from the Open Quantum Materials Database"}, "ground_state": {"method": "r²SCAN+rVV10", "program": "our DFT code", "energy_above_hull_meV_per_atom": 21, "magnetic_order": "none"}, "run_times": {"this_property": ["Our DFT code, r²SCAN+rVV10 single point with Bader charges (9 atoms, 480 k-points): 18 s on 16 vCPUs (AMD EPYC)."]}}